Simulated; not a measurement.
{"material": "amorphous Zr₀.₇Ti₀.₃O₁.₄₅N₀.₃₆ on Si", "family": "amorphous insulators on silicon, germanium and other cubic channels", "design": {"channel": "Si", "host": "Zr", "guest": "Ti", "share": 0.3, "nitrogen": 0.2}, "what": "one periodic stack of amorphous Zr₀.₇Ti₀.₃O₁.₄₅N₀.₃₆ and Si(001), with two interfaces", "formula": "Ti12Zr28N18O69Si88", "method": "A stack is periodic, with two abrupt interfaces on Si(001), and has no native oxide, interlayer, hydrogen or fixed charge. The insulator has just enough extra anions to take the electrons of the faces' cut bonds. The insulator was melted and quenched between the faces by the learned potential PET-MAD, with every mass set to 25 u, under restraints that keep the channel whole, its back bonds free of anions, the anions apart and the film unpolarised. Then r²SCAN relaxed it for up to about eight steps at one k-point, with the channel's inner planes held, and lined up the two sides by the potentials at their atoms. The insulator's edges are medians over 6 cells of the glass alone, which PET-MAD quenched and r²SCAN relaxed. They are from PBE0 with 1/ε∞ of exact exchange, in one snapshot of PET-MAD's zero-point and 300 K vibrations. The channel's edges are HSE06's at r²SCAN's lattice, with the valence edge raised as spin–orbit coupling raises r²SCAN's. The code is our DFT code, but for the channel's lattice and spin–orbit shift and the glass's ε∞, which are VASP's.", "check_against_measurements": {"summary": "This method failed its check, against internal photoemission from one group on 12 channels and photoemission from seven groups on silicon. Between channels, a change in the insulator's conduction edge over the channel's valence edge was 0.68 eV off (root mean square), where 0.5 was allowed and predicting no change gives 0.70. A change of insulator was 0.69 eV off for electrons, against 0.64, and 0.87 for holes, against 0.92. Without silica, both were about twice as far off as predicting no change. Against internal photoemission, the conduction edges of insulators other than silica lay 0.5 eV too low on silicon, on average, and 0.5 eV too high on germanium. Barriers for holes were 0.7 eV too high on average, and Al₂O₃'s and HfO₂'s on silicon 0.9 to 2.3 eV too high. Nine of the alloy channels weren't compared, SiGe among them. The channel's gap, which the barrier for electrons subtracts, is unchecked, as are the density, the permittivity and the bonds.", "properties": {}}, "caveats": ["The potential feels no long-range field, and it sets where the ions near the interface end up, and so the interface's dipole. Melting eight pairs again in r²SCAN moved their mean barriers by up to 0.7 eV, and the standard errors leave that out.", "A stack has a gap if r²SCAN gives it over 0.3 eV at its one k-point. The others are averaged in, and the mean is unsound if they are the majority.", "By our own rule, a cell is partly crystallised if its cations' strongest Bragg peak is over half a perfect crystal's. Glassy ones have 0.15 to 0.4 of it, and some lie between.", "The hybrid's gaps of these glasses can miss those of real films by about 2 eV either way. Silica's is 9.9 eV against a measured 8.9 (Afanas'ev and Stesmans, 2000)."], "why_null": "On silicon, melts by this potential put the conduction edges of Al₂O₃, AlN and ZrO₂ 0.9 to 1.7 eV below those from internal photoemission, so such melts' barriers are left null where the cations are mostly Al or mostly Zr.", "against_photoemission": "This very pair wasn't compared. In the check's ZrO₂ on Si, the insulator's conduction edge over the channel's valence edge is 0.57 eV below the median of 3 series of measurements (whose values span 1.0 eV), and the barrier for holes is 0.30 eV above the median of 3 series of measurements (whose values span 0.6 eV). Nitrogen moves the valence edge, and this design may miss by another amount.", "this_stack": {"electron_barrier_ev": null, "hole_barrier_ev": null, "r2scan_gap_at_one_k_point_ev": 0.427}, "mean_of_all_stacks": {"electron_barrier_ev": null, "hole_barrier_ev": null, "percent_with_a_gap": 90.0}, "partly_crystallised": false, "strongest_bragg_peak_of_the_cations": 0.294, "mean_atom_of_the_channel_faces": {"bonds_to_insulator_anions": 2.0, "bonds_to_insulator_cations": 0.062, "bonds_along_the_face": 0.0, "share_with_under_four_bonds": 0.0}, "largest_force_left_ev_angstrom": 0.098, "quench_ps": 13.8, "structure_from_learned_potential": {"lattice_angstrom": [[10.88, 0.0, 0.0], [0.0, 10.88, 0.0], [0.0, 0.0, 29.753]], "sites_fractional": [["Si", 0.0297, 0.0281, 0.4656], ["Si", 0.2261, 0.2561, 0.4657], ["Si", 0.0216, 0.5202, 0.4541], ["Si", 0.2353, 0.7322, 0.458], ["Si", 0.5183, 0.0252, 0.4486], ["Si", 0.7237, 0.2249, 0.4624], ["Si", 0.5299, 0.5191, 0.4579], ["Si", 0.7343, 0.7307, 0.4642], ["Si", 0.1258, 0.3764, 0.4107], ["Si", 0.3681, 0.1433, 0.4135], ["Si", 0.1266, 0.8811, 0.4156], ["Si", 0.382, 0.6259, 0.4135], ["Si", 0.6326, 0.3738, 0.4128], ["Si", 0.8747, 0.1217, 0.4176], ["Si", 0.6325, 0.8717, 0.4124], ["Si", 0.8724, 0.6301, 0.4136], ["Si", 0.9966, 0.2475, 0.3678], ["Si", 0.2521, 0.0047, 0.3678], ["Si", 0.0005, 0.7551, 0.3678], ["Si", 0.2542, 0.5021, 0.3666], ["Si", 0.5003, 0.2561, 0.3665], ["Si", 0.7556, 0.9991, 0.3674], ["Si", 0.502, 0.7524, 0.3664], ["Si", 0.7543, 0.5, 0.3665], ["Si", 0.125, 0.125, 0.32], ["Si", 0.375, 0.375, 0.32], ["Si", 0.125, 0.625, 0.32], ["Si", 0.375, 0.875, 0.32], ["Si", 0.625, 0.125, 0.32], ["Si", 0.875, 0.375, 0.32], ["Si", 0.625, 0.625, 0.32], ["Si", 0.875, 0.875, 0.32], ["Si", 0.0, 0.0, 0.2743], ["Si", 0.25, 0.25, 0.2743], ["Si", 0.0, 0.5, 0.2743], ["Si", 0.25, 0.75, 0.2743], ["Si", 0.5, 0.0, 0.2743], ["Si", 0.75, 0.25, 0.2743], ["Si", 0.5, 0.5, 0.2743], ["Si", 0.75, 0.75, 0.2743], ["Si", 0.125, 0.375, 0.2285], ["Si", 0.375, 0.125, 0.2285], ["Si", 0.125, 0.875, 0.2285], ["Si", 0.375, 0.625, 0.2285], ["Si", 0.625, 0.375, 0.2285], ["Si", 0.875, 0.125, 0.2285], ["Si", 0.625, 0.875, 0.2285], ["Si", 0.875, 0.625, 0.2285], ["Si", 0.0, 0.25, 0.1828], ["Si", 0.25, 0.0, 0.1828], ["Si", 0.0, 0.75, 0.1828], ["Si", 0.25, 0.5, 0.1828], ["Si", 0.5, 0.25, 0.1828], ["Si", 0.75, 0.0, 0.1828], ["Si", 0.5, 0.75, 0.1828], ["Si", 0.75, 0.5, 0.1828], ["Si", 0.125, 0.125, 0.1371], ["Si", 0.375, 0.375, 0.1371], ["Si", 0.125, 0.625, 0.1371], ["Si", 0.375, 0.875, 0.1371], ["Si", 0.625, 0.125, 0.1371], ["Si", 0.875, 0.375, 0.1371], ["Si", 0.625, 0.625, 0.1371], ["Si", 0.875, 0.875, 0.1371], ["Si", 0.0006, 0.0007, 0.0934], ["Si", 0.25, 0.2536, 0.093], ["Si", 0.0021, 0.4986, 0.0899], ["Si", 0.254, 0.7472, 0.0907], ["Si", 0.5013, 0.0, 0.0895], ["Si", 0.7497, 0.2519, 0.0897], ["Si", 0.5024, 0.4984, 0.0907], ["Si", 0.7481, 0.7496, 0.0908], ["Si", 0.1337, 0.3765, 0.0443], ["Si", 0.3802, 0.1395, 0.0475], ["Si", 0.1262, 0.8765, 0.049], ["Si", 0.3796, 0.6221, 0.0436], ["Si", 0.6268, 0.3778, 0.0425], ["Si", 0.8846, 0.1294, 0.0467], ["Si", 0.6245, 0.8718, 0.042], ["Si", 0.876, 0.6255, 0.0454], ["Si", 0.0356, 0.2258, 0.9998], ["Si", 0.2381, 0.0224, 0.0085], ["Si", 0.9821, 0.7746, 0.0032], ["Si", 0.2759, 0.4813, 0.9966], ["Si", 0.4763, 0.2816, 0.9961], ["Si", 0.7806, 0.9831, 0.0042], ["Si", 0.5278, 0.7135, 0.9959], ["Si", 0.7422, 0.516, 0.997], ["O", 0.4304, 0.3326, 0.8516], ["Zr", 0.3841, 0.7296, 0.7921], ["Zr", 0.8315, 0.0823, 0.7018], ["O", 0.2223, 0.1106, 0.8138], ["Ti", 0.5522, 0.4204, 0.6998], ["O", 0.6818, 0.5377, 0.6715], ["O", 0.2198, 0.8829, 0.6861], ["N", 0.5202, 0.7799, 0.6473], ["N", 0.8407, 0.8405, 0.6096], ["O", 0.9047, 0.1825, 0.7598], ["N", 0.0167, 0.7152, 0.8467], ["O", 0.1818, 0.5979, 0.691], ["O", 0.2106, 0.3542, 0.6919], ["Ti", 0.5743, 0.683, 0.6958], ["Ti", 0.6965, 0.5037, 0.6089], ["O", 0.6998, 0.8194, 0.8244], ["Zr", 0.1846, 0.2019, 0.5662], ["O", 0.5885, 0.908, 0.9061], ["Zr", 0.6207, 0.7142, 0.8902], ["Zr", 0.5605, 0.4324, 0.8103], ["N", 0.4416, 0.3276, 0.7384], ["Zr", 0.8764, 0.8302, 0.8548], ["N", 0.8139, 0.7712, 0.5105], ["O", 0.2161, 0.5346, 0.9494], ["O", 0.5588, 0.8476, 0.5624], ["N", 0.5176, 0.0459, 0.622], ["O", 0.6597, 0.474, 0.7526], ["Zr", 0.5648, 0.9717, 0.8362], ["O", 0.7974, 0.2904, 0.5043], ["N", 0.9818, 0.9055, 0.7024], ["Ti", 0.682, 0.8495, 0.7524], ["Ti", 0.2839, 0.0375, 0.7644], ["Ti", 0.3416, 0.1737, 0.8527], ["O", 0.899, 0.4629, 0.7902], ["O", 0.1375, 0.6147, 0.4726], ["O", 0.471, 0.4489, 0.5001], ["N", 0.6149, 0.1213, 0.4788], ["N", 0.4265, 0.055, 0.8849], ["N", 0.247, 0.3234, 0.5182], ["Zr", 0.6325, 0.2102, 0.6226], ["Zr", 0.5542, 0.169, 0.7492], ["O", 0.8819, 0.8803, 0.9896], ["Ti", 0.8624, 0.8025, 0.6772], ["N", 0.7514, 0.7135, 0.7247], ["O", 0.4615, 0.7999, 0.848], ["O", 0.7336, 0.0485, 0.9584], ["Zr", 0.2891, 0.4805, 0.7387], ["Zr", 0.8968, 0.0294, 0.5763], ["Ti", 0.1035, 0.014, 0.6704], ["N", 0.3808, 0.3856, 0.9711], ["O", 0.2544, 0.0872, 0.6409], ["O", 0.2565, 0.8697, 0.7718], ["O", 0.9471, 0.6459, 0.6661], ["O", 0.2293, 0.5407, 0.8608], ["N", 0.7524, 0.3448, 0.5999], ["O", 0.1499, 0.4001, 0.7752], ["O", 0.7155, 0.0344, 0.5603], ["Zr", 0.4555, 0.7087, 0.5834], ["Zr", 0.8124, 0.1627, 0.8216], ["O", 0.1349, 0.1167, 0.9875], ["O", 0.5398, 0.2064, 0.9549], ["Zr", 0.6604, 0.9137, 0.6204], ["O", 0.9858, 0.6575, 0.7548], ["O", 0.6775, 0.2031, 0.699], ["O", 0.2368, 0.2547, 0.8916], ["O", 0.668, 0.1069, 0.8668], ["Zr", 0.1431, 0.5562, 0.5461], ["O", 0.0613, 0.7174, 0.5614], ["Zr", 0.5331, 0.0475, 0.5404], ["Zr", 0.8896, 0.3664, 0.5548], ["Zr", 0.4272, 0.3967, 0.5625], ["Ti", 0.6041, 0.0815, 0.9223], ["O", 0.292, 0.305, 0.6057], ["O", 0.1779, 0.1185, 0.7262], ["O", 0.7966, 0.0904, 0.6336], ["O", 0.3194, 0.9511, 0.9711], ["O", 0.9917, 0.286, 0.9529], ["O", 0.683, 0.0287, 0.7777], ["Zr", 0.3419, 0.2379, 0.6696], ["Zr", 0.3777, 0.8845, 0.9139], ["O", 0.4762, 0.7332, 0.9434], ["O", 0.9887, 0.2045, 0.5689], ["O", 0.0577, 0.4611, 0.5965], ["O", 0.0103, 0.9749, 0.5183], ["O", 0.6257, 0.627, 0.4753], ["O", 0.2336, 0.8016, 0.8931], ["Zr", 0.3851, 0.9411, 0.6542], ["O", 0.3107, 0.5687, 0.569], ["N", 0.5199, 0.7872, 0.7474], ["O", 0.5238, 0.232, 0.5618], ["O", 0.7886, 0.7462, 0.905], ["O", 0.8002, 0.4589, 0.9513], ["O", 0.8532, 0.2846, 0.8678], ["O", 0.2676, 0.0478, 0.5485], ["O", 0.4489, 0.5585, 0.7], ["Zr", 0.3097, 0.4135, 0.9], ["O", 0.2189, 0.6413, 0.7731], ["O", 0.8275, 0.5605, 0.5729], ["O", 0.1221, 0.1456, 0.4768], ["N", 0.5049, 0.3313, 0.6486], ["O", 0.4431, 0.0745, 0.7967], ["O", 0.6405, 0.6203, 0.9796], ["O", 0.9933, 0.4721, 0.5062], ["Ti", 0.0507, 0.5136, 0.6594], ["O", 0.4217, 0.5458, 0.789], ["Zr", 0.0502, 0.5505, 0.8117], ["Zr", 0.1255, 0.7542, 0.7264], ["Ti", 0.9103, 0.3818, 0.9124], ["O", 0.0062, 0.4898, 0.8839], ["O", 0.4469, 0.9598, 0.4909], ["Zr", 0.8397, 0.5371, 0.7323], ["O", 0.3087, 0.8358, 0.6008], ["O", 0.4123, 0.0713, 0.7105], ["O", 0.0362, 0.7199, 0.9575], ["O", 0.6046, 0.5521, 0.8591], ["O", 0.6453, 0.2624, 0.7991], ["O", 0.8957, 0.0092, 0.8423], ["O", 0.9984, 0.1511, 0.6776], ["Ti", 0.8799, 0.7229, 0.5616], ["Zr", 0.1799, 0.8886, 0.5567], ["N", 0.7224, 0.9234, 0.6926], ["Zr", 0.0534, 0.2802, 0.7319], ["Zr", 0.1218, 0.6597, 0.9027], ["O", 0.2634, 0.7797, 0.5093], ["N", 0.5478, 0.5438, 0.5843], ["O", 0.064, 0.9757, 0.6078], ["N", 0.9608, 0.4147, 0.6965]]}, "structure_after_r2scan": {"lattice_angstrom": [[10.88, 0.0, 0.0], [0.0, 10.88, 0.0], [0.0, 0.0, 29.753]], "sites_fractional": [["Si", 0.0269, 0.0258, 0.4646], ["Si", 0.2258, 0.2512, 0.4624], ["Si", 0.0168, 0.5159, 0.4522], ["Si", 0.232, 0.7287, 0.458], ["Si", 0.5133, 0.0217, 0.4463], ["Si", 0.7176, 0.2209, 0.4611], ["Si", 0.5266, 0.5167, 0.4562], ["Si", 0.73, 0.7284, 0.4621], ["Si", 0.1234, 0.3739, 0.4094], ["Si", 0.3667, 0.1405, 0.4115], ["Si", 0.1256, 0.8794, 0.4158], ["Si", 0.3792, 0.6253, 0.4133], ["Si", 0.6299, 0.3717, 0.4122], ["Si", 0.8717, 0.1198, 0.4176], ["Si", 0.6297, 0.8709, 0.4115], ["Si", 0.8693, 0.6287, 0.4128], ["Si", 0.9943, 0.2447, 0.3671], ["Si", 0.2501, 0.0025, 0.3669], ["Si", 0.9997, 0.7536, 0.3675], ["Si", 0.2526, 0.5014, 0.366], ["Si", 0.4992, 0.255, 0.3654], ["Si", 0.7541, 0.9977, 0.3667], ["Si", 0.5004, 0.7508, 0.3658], ["Si", 0.7521, 0.498, 0.3658], ["Si", 0.125, 0.125, 0.32], ["Si", 0.375, 0.375, 0.32], ["Si", 0.125, 0.625, 0.32], ["Si", 0.375, 0.875, 0.32], ["Si", 0.625, 0.125, 0.32], ["Si", 0.875, 0.375, 0.32], ["Si", 0.625, 0.625, 0.32], ["Si", 0.875, 0.875, 0.32], ["Si", 0.0, 0.0, 0.2743], ["Si", 0.25, 0.25, 0.2743], ["Si", 0.0, 0.5, 0.2743], ["Si", 0.25, 0.75, 0.2743], ["Si", 0.5, 0.0, 0.2743], ["Si", 0.75, 0.25, 0.2743], ["Si", 0.5, 0.5, 0.2743], ["Si", 0.75, 0.75, 0.2743], ["Si", 0.125, 0.375, 0.2285], ["Si", 0.375, 0.125, 0.2285], ["Si", 0.125, 0.875, 0.2285], ["Si", 0.375, 0.625, 0.2285], ["Si", 0.625, 0.375, 0.2285], ["Si", 0.875, 0.125, 0.2285], ["Si", 0.625, 0.875, 0.2285], ["Si", 0.875, 0.625, 0.2285], ["Si", 0.0, 0.25, 0.1828], ["Si", 0.25, 0.0, 0.1828], ["Si", 0.0, 0.75, 0.1828], ["Si", 0.25, 0.5, 0.1828], ["Si", 0.5, 0.25, 0.1828], ["Si", 0.75, 0.0, 0.1828], ["Si", 0.5, 0.75, 0.1828], ["Si", 0.75, 0.5, 0.1828], ["Si", 0.125, 0.125, 0.1371], ["Si", 0.375, 0.375, 0.1371], ["Si", 0.125, 0.625, 0.1371], ["Si", 0.375, 0.875, 0.1371], ["Si", 0.625, 0.125, 0.1371], ["Si", 0.875, 0.375, 0.1371], ["Si", 0.625, 0.625, 0.1371], ["Si", 0.875, 0.875, 0.1371], ["Si", 0.9989, 0.0012, 0.0929], ["Si", 0.2503, 0.2523, 0.0919], ["Si", 0.0005, 0.499, 0.0894], ["Si", 0.2514, 0.7485, 0.0907], ["Si", 0.4992, 0.0006, 0.0894], ["Si", 0.748, 0.2524, 0.0894], ["Si", 0.5013, 0.4968, 0.0906], ["Si", 0.7487, 0.7475, 0.0906], ["Si", 0.1287, 0.374, 0.0436], ["Si", 0.3759, 0.1338, 0.0449], ["Si", 0.1221, 0.8748, 0.048], ["Si", 0.3721, 0.6168, 0.0443], ["Si", 0.6208, 0.374, 0.0408], ["Si", 0.8784, 0.1272, 0.0457], ["Si", 0.6217, 0.8696, 0.043], ["Si", 0.8738, 0.6235, 0.0433], ["Si", 0.0286, 0.2242, 0.9995], ["Si", 0.2291, 0.0202, 0.0061], ["Si", 0.9785, 0.7747, 0.0014], ["Si", 0.2704, 0.4766, 0.9957], ["Si", 0.4714, 0.2753, 0.9935], ["Si", 0.7747, 0.9787, 0.0036], ["Si", 0.5199, 0.7124, 0.9994], ["Si", 0.7347, 0.5147, 0.9961], ["O", 0.4197, 0.322, 0.8502], ["Zr", 0.3739, 0.7176, 0.7934], ["Zr", 0.8158, 0.0788, 0.7002], ["O", 0.2185, 0.1072, 0.8118], ["Ti", 0.5405, 0.4084, 0.699], ["O", 0.6676, 0.5278, 0.6703], ["O", 0.2105, 0.8711, 0.6869], ["N", 0.5103, 0.7716, 0.6463], ["N", 0.8276, 0.8347, 0.6087], ["O", 0.8926, 0.1769, 0.7583], ["N", 0.0086, 0.7072, 0.8442], ["O", 0.1708, 0.5863, 0.6898], ["O", 0.201, 0.3415, 0.6904], ["Ti", 0.5594, 0.6713, 0.6943], ["Ti", 0.6829, 0.4979, 0.6073], ["O", 0.7067, 0.8176, 0.8151], ["Zr", 0.1753, 0.1946, 0.5608], ["O", 0.5816, 0.892, 0.9049], ["Zr", 0.612, 0.6926, 0.9007], ["Zr", 0.5533, 0.4259, 0.8114], ["N", 0.428, 0.3168, 0.7357], ["Zr", 0.8693, 0.8232, 0.8521], ["N", 0.8075, 0.7708, 0.5092], ["O", 0.2087, 0.5282, 0.948], ["O", 0.5441, 0.8411, 0.5612], ["N", 0.5058, 0.0393, 0.6224], ["O", 0.6475, 0.4656, 0.7522], ["Zr", 0.5607, 0.9535, 0.8343], ["O", 0.7889, 0.2891, 0.5031], ["N", 0.9728, 0.8946, 0.7007], ["Ti", 0.6737, 0.837, 0.7501], ["Ti", 0.274, 0.0254, 0.763], ["Ti", 0.3346, 0.1633, 0.8525], ["O", 0.8872, 0.4516, 0.789], ["O", 0.1322, 0.6111, 0.4707], ["O", 0.4671, 0.4446, 0.4981], ["N", 0.6075, 0.1175, 0.4774], ["N", 0.4231, 0.0406, 0.8829], ["N", 0.2492, 0.3149, 0.5152], ["Zr", 0.6209, 0.2044, 0.6198], ["Zr", 0.5428, 0.1578, 0.7496], ["O", 0.8777, 0.8796, 0.987], ["Ti", 0.8506, 0.7967, 0.675], ["N", 0.7393, 0.7037, 0.72], ["O", 0.464, 0.7821, 0.8477], ["O", 0.7188, 0.041, 0.9583], ["Zr", 0.2784, 0.4681, 0.7375], ["Zr", 0.8869, 0.0259, 0.575], ["Ti", 0.0906, 0.0053, 0.6708], ["N", 0.3739, 0.3805, 0.9696], ["O", 0.2427, 0.0741, 0.6411], ["O", 0.2487, 0.8585, 0.7727], ["O", 0.9385, 0.6391, 0.6629], ["O", 0.212, 0.5213, 0.8591], ["N", 0.7401, 0.3401, 0.5976], ["O", 0.1374, 0.3892, 0.7732], ["O", 0.704, 0.0262, 0.5592], ["Zr", 0.442, 0.7008, 0.5819], ["Zr", 0.803, 0.1542, 0.8206], ["O", 0.1269, 0.1163, 0.9854], ["O", 0.5321, 0.2032, 0.9503], ["Zr", 0.6474, 0.9078, 0.6184], ["O", 0.9742, 0.6452, 0.7532], ["O", 0.6618, 0.1977, 0.6977], ["O", 0.2326, 0.2394, 0.8924], ["O", 0.662, 0.088, 0.8645], ["Zr", 0.1324, 0.5583, 0.544], ["O", 0.0479, 0.7158, 0.5601], ["Zr", 0.5217, 0.0406, 0.5379], ["Zr", 0.8807, 0.3635, 0.5532], ["Zr", 0.4139, 0.3889, 0.5589], ["Ti", 0.5926, 0.0706, 0.9203], ["O", 0.2796, 0.2918, 0.6029], ["O", 0.1608, 0.103, 0.7263], ["O", 0.7841, 0.0876, 0.632], ["O", 0.2996, 0.9475, 0.9659], ["O", 0.9812, 0.2859, 0.9527], ["O", 0.6751, 0.0234, 0.7734], ["Zr", 0.3336, 0.2284, 0.6667], ["Zr", 0.369, 0.872, 0.9123], ["O", 0.4603, 0.7313, 0.948], ["O", 0.9778, 0.2007, 0.5667], ["O", 0.0458, 0.4594, 0.5941], ["O", 0.0037, 0.9743, 0.5174], ["O", 0.6222, 0.6247, 0.4737], ["O", 0.236, 0.7791, 0.8861], ["Zr", 0.3718, 0.9315, 0.6539], ["O", 0.2989, 0.5585, 0.5681], ["N", 0.5099, 0.7761, 0.7469], ["O", 0.5118, 0.224, 0.5602], ["O", 0.7808, 0.7361, 0.9016], ["O", 0.7847, 0.4574, 0.9489], ["O", 0.8395, 0.2764, 0.8677], ["O", 0.2621, 0.0387, 0.5478], ["O", 0.4356, 0.5478, 0.6987], ["Zr", 0.301, 0.4019, 0.8996], ["O", 0.2095, 0.6293, 0.7719], ["O", 0.8127, 0.5566, 0.5712], ["O", 0.1208, 0.1426, 0.4767], ["N", 0.4933, 0.3262, 0.6462], ["O", 0.4373, 0.0557, 0.7956], ["O", 0.6336, 0.6229, 0.9763], ["O", 0.988, 0.4683, 0.5046], ["Ti", 0.0386, 0.5069, 0.6572], ["O", 0.4121, 0.5345, 0.7891], ["Zr", 0.0387, 0.5391, 0.8108], ["Zr", 0.1167, 0.7423, 0.7255], ["Ti", 0.8964, 0.3762, 0.9116], ["O", 0.9901, 0.4852, 0.8826], ["O", 0.4379, 0.9552, 0.4877], ["Zr", 0.8286, 0.5264, 0.7313], ["O", 0.2946, 0.8253, 0.6016], ["O", 0.3981, 0.0624, 0.711], ["O", 0.0335, 0.7247, 0.9545], ["O", 0.5928, 0.5428, 0.8616], ["O", 0.6321, 0.2539, 0.799], ["O", 0.8909, 0.0029, 0.8394], ["O", 0.9859, 0.1424, 0.6761], ["Ti", 0.8673, 0.7181, 0.5606], ["Zr", 0.1693, 0.8831, 0.5568], ["N", 0.7157, 0.917, 0.6902], ["Zr", 0.042, 0.2699, 0.7301], ["Zr", 0.1132, 0.6498, 0.9013], ["O", 0.2568, 0.7678, 0.5109], ["N", 0.5359, 0.5376, 0.5818], ["O", 0.051, 0.9682, 0.6068], ["N", 0.9489, 0.406, 0.6942]]}, "definitions": "The barrier for holes is the channel's valence edge less the insulator's, and that for electrons is the insulator's conduction edge less the channel's. By our own rule, the glass's valence edge passes over one filled level for every 20 anions, which in oxides usually puts it 0.2 to 0.7 eV under the highest, and with nitrogen can put it further. Its conduction edge passes over up to as many empty levels that are spread over fewer than ten atoms.", "run_times": ["r²SCAN and HSE06 on the channel's crystal in our DFT code (8 atoms): 26 s on 16 vCPUs (Intel Xeon).", "melt, quench and vibrations of the glass with PET-MAD, 6 runs (104 atoms): 1,707 to 2,319 s each on 4 vCPUs (AMD EPYC).", "r²SCAN relaxation of the glass in our DFT code, 6 runs (104 atoms): 176 to 435 s each on 16 vCPUs (AMD EPYC, Intel Xeon).", "levels of the glass in our DFT code, once with HSE06 and twice with dielectric-dependent PBE0, 6 runs (104 atoms): 239 to 404 s each on 16 vCPUs (AMD EPYC, Intel Xeon).", "melt and quench of the insulator on the channel with PET-MAD, 10 runs (215 atoms): 553 to 1,482 s each on 16 vCPUs (AMD EPYC, Intel Xeon).", "r²SCAN relaxation of the stack in our DFT code, 10 runs (215 atoms): 117 to 419 s each on 16 vCPUs (AMD EPYC, Intel Xeon)."]}